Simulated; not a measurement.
{"formula": "Ge4SeS3", "space_group": "P-1", "property": "core-level binding energy in X-ray photoemission", "of": {"line": "Ge 3d5/2"}, "method": {"name": "HSE06 without the valence electrons' spin–orbit coupling, with a core electron taken out of one atom in a supercell of 64 atoms, and the valence electrons relaxed (ΔSCF)", "program": "dft", "known_error": "In our tests without moments, this calculation in HSE06 put 15 measured lines of elements past Ti too low by 0.4 to 2.8 eV, so only differences between one element's crystals should be set against measurements."}, "notes": ["The hole leaves the supercell charged. The DFT code adds 0.17 eV for its periodic images, with the electrons' permittivity of 10.9 to 11.7 that it gives in r²SCAN.", "Counted from the valence band's top, an energy tells as much of that top as of the atom's charge, and a spectrum that is counted from the Fermi level would lie higher.", "The sites of Ge are numbered as the structure lists them, and a value without a site is the mean over its atoms.", "The energies are the calculation's own, with no measured line to set their scale. In the supercell, the DFT code's search for a lower state of the electrons was off. Satellites, vibrations and surfaces are left out.", "The remaining notes are on the crystal's structure and ground state.", "The gap in r²SCAN+rVV10 is typically 20 to 30% too narrow, by our tests."], "values": {"binding_energy_from_the_valence_band_top_eV": 29.33, "binding_energy_from_the_valence_band_top_by_site_eV": {"Ge1": 29.33, "Ge2": 29.29, "Ge3": 29.3, "Ge4": 29.41}, "counted_from": "the valence band's top"}, "structure": {"cell": {"a": 5.772, "b": 5.772, "c": 11.264, "alpha": 101.97, "beta": 101.65, "gamma": 101.43}, "sites": [["Ge", "2i", 0.114, 0.2517, 0.117], ["Ge", "2i", 0.2436, 0.624, 0.6295], ["Ge", "2i", 0.2426, 0.8628, 0.3712], ["Ge", "2i", 0.3783, 0.2492, 0.8776], ["Se", "2i", 0.2989, 0.2984, 0.3498], ["S", "2i", 0.194, 0.2135, 0.6569], ["S", "2i", 0.2077, 0.6945, 0.1495], ["S", "2i", 0.2967, 0.8087, 0.8512]], "relaxed_in": "r²SCAN+rVV10", "starting_structure": "an ordered model of a disordered alloy, made by putting other elements into a structure from the Materials Project or the Crystallography Open Database and relaxing it with the learned potential PET-OMat"}, "ground_state": {"method": "r²SCAN+rVV10", "program": "dft", "energy_above_hull_meV_per_atom": 27, "magnetic_order": "none"}, "notes_on_the_results": {"notes": ["The same calculation in plain r²SCAN gives a mean of 30.27 eV. Part of that difference is the core's own, and alike in all of the element's crystals."]}, "run_times": {"this_property": ["HSE06 single point (16 atoms, 32 k-points): 40 s on 16 vCPUs (AMD EPYC).", "r²SCAN DFPT permittivity and Born charges with their ground state (16 atoms, 64 k-points, 120-point k-mesh for the density and further k-points of its own for the field's response): 2.3 min on 16 vCPUs (AMD EPYC).", "pydefect, image-charge correction: 3 s on 4 vCPUs (AMD EPYC).", "HSE06 ΔSCF core-level binding energy from a ground state and a spin-polarised core-hole run, 4 runs (64 atoms, 8 k-points): 72 min to 1.7 h each on 32 vCPUs, summing to 6.0 h.", "r²SCAN+rVV10 single point (16 atoms, 32 k-points): 14 s on 4 vCPUs (AMD EPYC).", "r²SCAN single point (16 atoms, 32 k-points): 16 s on 4 vCPUs (AMD EPYC).", "r²SCAN ΔSCF core-level binding energy from a ground state and a spin-polarised core-hole run, 4 runs (64 atoms, 8 k-points): 2.3 to 3.2 min each on 16 vCPUs (AMD EPYC), summing to 11 min.", "Together these used 196 vCPU-hours."]}}